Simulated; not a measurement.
{"formula": "GeO2", "space_group": "P3_121", "property": "a dopant's or impurity's charge states, levels and formation energy", "of": {"defect": "Ba on Ge's site"}, "series": ["Guests on Ge's site in GeO2 (P3_121)", "Ba on Ge's site in different crystals"], "results": {"r²SCAN": {"method": {"name": "r²SCAN supercell at one k-point, searched from several starting structures in PBEsol, corrected for its size, and set against HSE06's band edges", "program": "VASP 6.6.1 for the supercells and the alignment of the band edges, and our DFT code for the host's permittivities, gap in HSE06 and competing phases, with our own scripts for the search, the relaxations and the size correction", "known_error": "As it's run here, against 16 measured levels of s and p elements on a site (12 in Si or Ge), this method was 0.09 eV off on average, or 7% of the gap (34% at worst), where guessing mid-gap is 31% off. That passed our mark. It gave no value for 2 more. The tests of the method as it's run here weren't blind: the calculation, and our rules for which values count, were refined after results on those cases had been seen, though nothing was fitted to them. Formation energies were checked only for 8 interstitial 3d metals in Si, and were 0.43 eV (16%) from measured ones on average, and mostly too low.", "formation_energies": "They are VASP's, and aren't shifted to our DFT code's, since no repeat in that code gave one. Only one of the host's elements is set by our DFT code's formation energy of the host. VASP's PAW files here are lighter, and on 247 binary compounds such files' formation energies differed from our DFT code's by 2% on average, but by up to 0.6 eV an ion in oxides."}, "values": {"stable_charges": null, "transition_levels": null, "formation_energy_with_fermi_level_at_valence_band_top_eV": null, "formation_energy_with_fermi_level_in_mid_gap_eV": null}}, "HSE06": {"method": {"name": "HSE06 supercell at one k-point, with the atoms relaxed from where r²SCAN left them after a search in PBEsol, and corrected for its size", "program": "Our DFT code, after the semilocal runs in VASP 6.6.1, with our own scripts for the search, the relaxations and the size correction", "known_error": "As it's run here, against 18 measured levels of s and p elements on a site (13 in Si or Ge), this method was 0.08 eV off on average, or 9% of the gap (36% at worst), and mostly too high, where guessing mid-gap is 32% off. That passed our mark. The tests of the method as it's run here weren't blind: the calculation, and our rules for which values count, were refined after results on those cases had been seen, though nothing was fitted to them."}, "values": {"stable_charges": null, "transition_levels": null}}, "DD-RSH-CAM": {"method": {"name": "DD-RSH-CAM supercell at one k-point, with the atoms relaxed from where r²SCAN left them after a search in PBEsol, and corrected for its size", "program": "Our DFT code, after the semilocal runs in VASP 6.6.1, with our own scripts for the search, the relaxations and the size correction", "known_error": "As it's run here, against 16 measured levels of s and p elements on a site (13 in Si or Ge), this method was 0.10 eV off on average, or 10% of the gap (42% at worst), and mostly too high, where guessing mid-gap is 31% off. That passed our mark. It gave no value for 2 more. The tests of the method as it's run here weren't blind: the calculation, and our rules for which values count, were refined after results on those cases had been seen, though nothing was fitted to them."}, "values": {"stable_charges": null, "transition_levels": null}}}, "explaining_quantities": {"about": "These are for the first supercell, and the charges that came out stable, except those whose energy is only an estimate. Each functional relaxes from the last one's structure, and stops once it's predicted to gain under 8 meV more (16 in r²SCAN, after its first step), so distances may be a few hundredths of an Å off its own minimum, or still the last one's. One k-point can split bonds that should be equal, by as much as 6% for a soft centre in a narrow gap, and so a splitting of that size doesn't show a real distortion. A guest's move off its site may be false too. Orbitals are Kohn–Sham ones at the supercell's one k-point, which misses the band edges, and count from that functional's own valence-band top with no correction for the cell's charge, so they aren't transition levels. The nearest atoms needn't all be bonded.", "host_band_edges_on_r²SCAN's_structure_with_the_mean_potentials_aligned": {"r²SCAN": {"valence_band_top_eV": 0.0, "conduction_band_bottom_eV": 4.24}, "HSE06": {"valence_band_top_eV": -0.88, "conduction_band_bottom_eV": 4.61}}, "r²SCAN": {"moments_and_shares": "within VASP's atomic spheres", "nearest_atoms_of_the_replaced_atom_Å": {"O": [1.76, 1.76, 1.77, 1.77]}, "by_charge": {"+4": {"is_settled": false, "nearest_atoms_Å": {"O": [2.54, 2.71, 2.72, 2.83, 2.87, 2.89, 2.99, 3.16]}, "guest_off_its_site_Å": 1.53, "largest_move_of_a_host_atom_Å": 1.8, "the_cell's_moment_μB": 0, "highest_filled_orbital": {"percent_on_the_guest": 1}, "lowest_empty_orbital": {"eV": 4.06, "percent_on_the_guest": 0}}, "+2": {"is_settled": false, "nearest_atoms_Å": {"O": [2.52, 2.67, 2.83, 2.85, 2.86, 2.86, 2.9, 2.93]}, "guest_off_its_site_Å": 1.73, "largest_move_of_a_host_atom_Å": 1.74, "the_cell's_moment_μB": 0, "highest_filled_orbital": {"eV": 0.96, "percent_on_the_guest": 0}, "lowest_empty_orbital": {"eV": 4.45, "percent_on_the_guest": 0}}, "0": {"is_settled": false, "nearest_atoms_Å": {"O": [2.56, 2.57, 2.72, 2.75, 2.86, 2.87, 2.89, 2.9]}, "guest_off_its_site_Å": 1.33, "largest_move_of_a_host_atom_Å": 1.27, "the_cell's_moment_μB": 0, "highest_filled_orbital": {"eV": 0.63, "percent_on_the_guest": 0}, "lowest_empty_orbital": {"eV": 4.32, "percent_on_the_guest": 0}}, "-1": {"is_settled": false, "nearest_atoms_Å": {"O": [2.58, 2.58, 2.58, 2.59, 2.9, 2.91, 2.96, 2.96]}, "guest_off_its_site_Å": 1.25, "largest_move_of_a_host_atom_Å": 1.3, "the_cell's_moment_μB": 1, "moment_on_the_guest_μB": 0.0, "highest_filled_orbital": {"eV": 0.92, "percent_on_the_guest": 1}, "lowest_empty_orbital": {"eV": 2.44, "percent_on_the_guest": 0}}, "-2": {"is_settled": false, "nearest_atoms_Å": {"O": [2.53, 2.53, 2.59, 2.59, 2.99, 3.0]}, "guest_off_its_site_Å": 0.37, "largest_move_of_a_host_atom_Å": 1.07, "the_cell's_moment_μB": 0, "highest_filled_orbital": {"eV": 0.64, "percent_on_the_guest": 2}, "lowest_empty_orbital": {"eV": 4.38, "percent_on_the_guest": 0}}}}}, "structure": {"host": {"relaxed_in": "r²SCAN", "relaxed_by": "our DFT code", "cell": {"a": 4.988, "c": 5.674}, "sites": [["Ge", "3a", 0.4511, 0, "1/3"], ["O", "6c", 0.093, 0.6968, 0.4232]], "starting_structure": "a measured one from the Crystallography Open Database"}, "defect_in_r²SCAN": {"supercell_vectors_Å": [[-4.988, -8.639, 0.0], [-9.975, 0.0, 0.0], [0.0, 0.0, -11.349]], "the_16_nearest_atoms_from_the_guest_by_charge_Å": {"+4, not settled": [["O", 0.08, -2.5, 0.43], ["O", 2.3, 1.38, 0.36], ["O", 0.71, 2.44, -0.97], ["O", 2.03, 1.72, -0.98], ["O", -2.59, 0.9, 0.83], ["O", -0.38, 2.13, 1.92], ["O", -0.19, -1.11, -2.77], ["O", -2.5, 0.32, -1.91], ["O", -0.29, -1.39, 2.85], ["O", -2.16, -2.2, -1.08], ["Ge", -1.96, -1.25, -2.55], ["Ge", -2.07, 2.44, 1.5], ["Ge", 0.47, -2.87, 2.16], ["Ge", -1.06, -3.47, -0.53], ["Ge", -3.67, 0.55, -0.58], ["O", 2.85, -2.29, -0.89]], "+2, not settled": [["O", 0.26, 2.44, -0.55], ["O", 0.87, -2.44, 0.65], ["O", -0.33, -1.97, -2.0], ["O", -0.2, 1.09, 2.62], ["O", 2.79, -0.62, -0.13], ["O", -2.34, -0.14, 1.63], ["O", 2.56, -0.36, 1.32], ["O", -2.58, -0.97, -1.0], ["O", -1.94, 2.49, 0.88], ["O", -0.12, 1.38, -2.98], ["Ge", -1.92, 1.46, 2.3], ["Ge", 2.34, -2.41, -0.4], ["Ge", -1.94, -2.53, -1.54], ["Ge", -3.57, -0.54, 0.42], ["Ge", 0.65, 2.85, -2.28], ["Ge", -0.66, 3.66, 0.38]], "0, not settled": [["O", -0.12, -2.5, 0.55], ["O", -0.1, 2.5, -0.55], ["O", 2.61, 0.1, 0.73], ["O", 2.64, -0.06, -0.75], ["O", -0.47, -1.64, -2.29], ["O", -0.49, 1.68, 2.28], ["O", -2.55, 0.47, 1.26], ["O", -2.56, -0.45, -1.29], ["Ge", -2.16, -2.08, -1.89], ["Ge", -2.17, 2.11, 1.87], ["Ge", -3.7, 0.01, -0.01], ["Ge", 0.37, -2.99, 2.2], ["Ge", 0.39, 3.0, -2.19], ["O", -0.36, -1.79, 3.31], ["O", -0.34, 1.82, -3.34], ["Ge", 3.16, 1.76, 1.46]], "-1, not settled": [["O", 2.28, 0.26, 1.18], ["O", -0.23, 2.51, -0.56], ["O", -0.27, -2.51, 0.56], ["O", 2.28, -0.24, -1.21], ["O", -0.51, -1.68, -2.31], ["O", -0.52, 1.72, 2.3], ["O", -2.63, 0.51, 1.26], ["O", -2.62, -0.47, -1.29], ["Ge", -2.19, -2.1, -1.88], ["Ge", -2.2, 2.14, 1.85], ["Ge", 0.33, -2.96, 2.18], ["Ge", 0.36, 2.98, -2.17], ["Ge", -3.75, 0.02, -0.02], ["O", -0.42, -1.83, 3.34], ["Ge", 2.96, 1.8, 1.68], ["Ge", 2.98, -1.78, -1.71]], "-2, not settled": [["O", -1.45, 2.04, -0.34], ["O", -1.47, -2.03, 0.35], ["O", 1.68, -0.17, 1.96], ["O", 1.69, 0.19, -1.95], ["O", 1.79, -2.28, -0.71], ["O", 1.78, 2.3, 0.7], ["O", -1.12, -1.99, -2.22], ["O", -1.12, 2.0, 2.23], ["Ge", -0.83, -2.83, 1.77], ["Ge", -0.82, 2.85, -1.76], ["Ge", 2.15, -1.47, -2.29], ["Ge", 2.14, 1.49, 2.29], ["O", 0.93, -2.64, 2.06], ["O", 0.93, 2.67, -2.07], ["O", -3.29, -0.66, -1.26], ["O", -3.29, 0.67, 1.26]]}}}, "notes": {"on all the methods": ["Charges from +4 to −2 were calculated, in a supercell of 72 atoms whose images lie 10.0 Å apart. There, at one mean-value k-point, away from Γ, VASP relaxed 46 defect structures with PBEsol, and then, with r²SCAN, the best at each charge that the defect held. A relaxation stops, often at its first step in the second functional, once it is predicted to gain under 4 meV more in the first or 8 meV in the second (16 after its first step), and that gain is counted. One that runs out of steps may have up to 50 meV left. The size correction (after Kumagai and Oba) uses a static permittivity of 5.9 to 6.0 by axis.", "Every value leaves out spin–orbit coupling, which in r²SCAN hardly changes the host's gap.", "The host was relaxed with its symmetry kept. On a coarser k-mesh that both codes took, VASP's gap with the supercell's PAW files differs from our DFT code's in HSE06 by −0.032 eV (−0.6%), and in DD-RSH-CAM by −0.039 eV (−0.5%).", "DD-RSH-CAM's share of exact exchange comes from the electronic permittivity in r²SCAN, and wasn't made self-consistent. Fitted to the screening in the random-phase approximation on r²SCAN's bands, its inverse range is 1.37 Å⁻¹.", "The search can miss a lower structure. In the quickest 59 settled defects of a random sample, twelve further random starting structures at each charge that they held lowered the least energy at some Fermi level by over 0.1 eV in 8, in r²SCAN's first supercell, and by up to 1.3 eV (26% of that gap). This record's search had no such random structures.", "To scale any error here, 0.1 eV is 1.8% of this crystal's gap in HSE06. The tests and other runs of ours that the methods' notes cite mostly used earlier builds of the programs."], "on r²SCAN": ["The band edges are HSE06's, by our DFT code, 5.5 eV apart, with the top placed by VASP. Aligned by the mean electrostatic potential, HSE06's valence-band top lies 0.88 eV below r²SCAN's, and its conduction-band bottom 0.37 eV above r²SCAN's, whose gap is 4.24 eV with the supercell's settings. Unless it is said below, a deep level stays put while those edges move, so its depth changes by that edge's shift.", "The defect's levels aren't settled, since at a charge of +3 a rearrangement reached the far half of the cell. Started from the same rearrangement, the perfect supercell gains nothing that matters in PBEsol, so the rearrangement is the defect's own, and reaches too far for this cell.", "The study goes on without counting those runs of the defect, so none of the numbers below is settled. As the Fermi level rises through the gap, the defect's charge goes from +4 to +2, then 0, then −1, then −2. (+4/+2) lies 0.70 eV above the valence-band top and 4.78 eV below the conduction-band bottom.", "At a charge of −2, it has 6 O at 2.53 to 3.00 Å, where Ge had 4 O at 1.75 Å, and lies 0.4 Å off the site, and 4 O atoms have moved 0.8 to 1.1 Å away from the defect's site. At a charge of −1, with one unpaired electron and 92% of the atoms' spin on two O, it has 8 O at 2.58 to 2.96 Å, where Ge had 4 O at 1.75 Å, and lies 1.3 Å off the site, and 2 O atoms have moved 1.2 to 1.3 Å away from the defect's site. At a charge of 0, it has 8 O at 2.56 to 2.90 Å, where Ge had 4 O at 1.75 Å, and lies 1.3 Å off the site, and 2 O atoms have moved 1.2 to 1.3 Å away from the defect's site, and two O have formed a bond of 1.49 Å. At a charge of +2, it has 8 O at 2.52 to 2.93 Å, where Ge had 4 O at 1.75 Å, and lies 1.7 Å off the site, and one O atom has moved 1.7 Å away from the defect's site, and two O have formed a bond of 1.49 Å. At a charge of +4, it has 7 O at 2.54 to 2.99 Å, where Ge had 4 O at 1.75 Å, and lies 1.5 Å off the site, and 2 O atoms have moved 1.8 Å off their sites, and two O have formed a bond of 1.41 Å.", "Formation energy, not settled: 5.35 eV with the Fermi level in mid-gap (−0.13 eV at the valence-band top and 0.58 eV at the conduction-band bottom), under the conditions of growth that favour the defect most, with chemical potentials, counted from the elements at 0 K, of −6.43 eV for Ba and −3.08 eV for Ge, in equilibrium with O₂ gas at 1000 K and 1 bar and solid BaGe₄O₉ from the Materials Project. Where the energy is below zero, the defect would form until it had moved the Fermi level.", "At a charge of −1 the defect can capture a hole from the valence-band top, which frees 2.79 eV. Its luminescence isn't settled, since its levels aren't, so these numbers are only for information. The atoms then move, by 6.1 amu^½ Å in mass-weighted distance, and give 1.77 eV to phonons, so the emission peaks at 1.02 eV. Of that relaxation, 0.26 eV is the correction for the cell's size, mostly for the ions' polarisation beyond it. The motion and its forces are only those within the cell. By the forces that set off that motion, the phonons' mean energy is 18 meV, and so the Huang–Rhys factor is 99. That makes the band 0.42 eV wide at half its height in the cold, and 0.73 eV at 300 K. The two states' parabolas cross 0.15 eV up, which is the classical barrier to capture without light. Any error in HSE06's gap passes into these energies.", "At a charge of +4, +3, 0, −1 and −2 at least one starting structure didn't settle, or moved atoms too far out for this cell, and is left out. At a charge of +4, +2 and −2 even the tetrahedra far from the defect turn, though they keep their bonds, so the energy there depends more than usual on the cell's size.", "These further numbers aren't settled. Another state at a charge of +3 isn't counted, since a rearrangement reached the far half of the cell. If it is counted, then by r²SCAN's own states, at +4, +3, +2, +1, 0, −1 and −2, (+3/+2) lies 1.97 eV above the valence-band top.", "The chemical potentials rest on energies at 0 K in r²SCAN, by our DFT code, of the elements, the host and any competing phases, each relaxed within its symmetry and searched for lower magnetic states in small cells. Those phases were picked from lists of known and predicted crystals by earlier calculations and learned potentials' estimates, so one may have been missed. Unmeasured cells that seem to be only the host with a little of the guest weren't counted.", "By these energies, which may misrank them, this crystal lies at least 57 meV per atom above another form of its formula. Competing phases that are at least four fifths that formula were raised by as much for that part of their atoms, or that difference would count many times over.", "This Ba has no valence electron left to give once the defect's charge is −2, so at 0, +2 and +4 the further holes are on the host's atoms.", "Only the nearest neighbours are listed, so longer bonds may be left out."], "on HSE06": ["The defect's levels aren't settled, since at a charge of +3 a rearrangement reached the far half of the cell. Started from the same rearrangement, the perfect supercell gains nothing that matters in PBEsol, so the rearrangement is the defect's own, and reaches too far for this cell. The study goes on without counting those runs of the defect, so none of the numbers below is settled.", "Our DFT code then relaxed the perfect cell and eight of the defect's structures in HSE06, on the same lattice. The perfect cell's atoms moved by up to 0.06 Å, which gained 0.86 eV, and the defect's structures were given the same moves beforehand. The valence-band top and the gap of 5.58 eV are HSE06's by our DFT code for the crystal's own cell, whose atoms were relaxed likewise, but on a k-mesh and with its symmetry kept. That widened the gap by 0.10 eV.", "At each structure's end our DFT code searched for a lower electronic state, with the net spin free. The atoms were held in that search, so it can miss a state that is lower only once they have moved. For the states that count it found none more than 0.03 eV lower.", "Its levels in HSE06 aren't settled, since not every run finished soundly.", "These further numbers aren't settled. Another state at a charge of +3 isn't counted, since a rearrangement reached the far half of the cell before the hybrid's own relaxation. A state at a charge of +2 isn't counted, since in the hybrid even the atoms far from the defect moved a long way. If they are counted, then by HSE06's own states, at +4, +3, +2, +1, 0, −1 and −2, (+3/+2) lies 2.02 eV above the valence-band top, (+2/0) lies 2.20 eV above the valence-band top, (0/−1) lies 2.59 eV below the conduction-band bottom and (−1/−2) lies 2.21 eV below the conduction-band bottom."], "on DD-RSH-CAM": ["The defect's levels aren't settled, since at a charge of +3 a rearrangement reached the far half of the cell. Started from the same rearrangement, the perfect supercell gains nothing that matters in PBEsol, so the rearrangement is the defect's own, and reaches too far for this cell. The study goes on without counting those runs of the defect, so none of the numbers below is settled.", "Our DFT code then relaxed the perfect cell and eight of the defect's structures in DD-RSH-CAM, on the same lattice. The perfect cell's atoms moved by up to 0.12 Å, which gained 3.44 eV, and the defect's structures were given the same moves beforehand. The valence-band top and the gap of 8.38 eV are DD-RSH-CAM's by our DFT code for the crystal's own cell, whose atoms were relaxed likewise, but on a k-mesh and with its symmetry kept. That widened the gap by 0.43 eV. DD-RSH-CAM's share of exact exchange falls from 100% at short range to 34% at long range, which is the inverse of the crystal's electronic permittivity, and is half way between at 0.3 Å.", "At each structure's end our DFT code searched for a lower electronic state, with the net spin free. The atoms were held in that search, so it can miss a state that is lower only once they have moved. For the states that count it found none more than 0.03 eV lower.", "Its levels in DD-RSH-CAM aren't settled, since not every run finished soundly.", "That puts (+4/+2) 4.78 eV, (+2/0) 3.45 eV, (0/−1) 2.69 eV and (−1/−2) 2.07 eV below HSE06's conduction-band bottom.", "These further numbers aren't settled. Another state at a charge of +3 isn't counted, since a rearrangement reached the far half of the cell before the hybrid's own relaxation. States at a charge of +2 and +1 aren't counted, since in the hybrid even the atoms far from the defect moved a long way. If they are counted, then by DD-RSH-CAM's own states, at +4, +3, +2, +1, 0, −1 and −2, (+4/+3) lies 0.98 eV above the valence-band top, (+3/+2) lies 3.66 eV above the valence-band top, (+2/0) lies 4.02 eV above the valence-band top, (0/−1) lies 4.14 eV below the conduction-band bottom, (−1/−2) lies 3.00 eV below the conduction-band bottom and the uncounted state at a charge of +1 misses being stable by 0.19 eV."]}, "run_times": ["HSE06 single point, with a search for lower states, in our DFT code (72 atoms): 205 s on 8 vCPUs (AMD EPYC).", "HSE06 relaxation, with a search for lower states, in our DFT code, 9 runs (72 atoms): 194 to 2,640 s each on 8 vCPUs (AMD EPYC, Intel Xeon).", "HSE06 band edges of the host in our DFT code (9 atoms): 13 s on 16 vCPUs (AMD EPYC).", "HSE06 relaxation of the host's own cell in our DFT code (9 atoms): 27 s on 8 vCPUs (AMD EPYC).", "HSE06 band edges of the host in our DFT code (9 atoms): 71 s on 8 vCPUs (Intel Xeon).", "DD-RSH-CAM single point, with a search for lower states, in our DFT code (72 atoms): 363 s on 8 vCPUs (AMD EPYC).", "DD-RSH-CAM relaxation, with a search for lower states, in our DFT code, 9 runs (72 atoms): 320 to 21,754 s each on 8 vCPUs (AMD EPYC, Intel Xeon).", "DD-RSH-CAM band edges of the host in our DFT code (9 atoms): 24 s on 16 vCPUs (AMD EPYC).", "DD-RSH-CAM relaxation of the host's own cell in our DFT code (9 atoms): 123 s on 8 vCPUs (Intel Xeon).", "DD-RSH-CAM band edges of the host in our DFT code (9 atoms): 52 s on 8 vCPUs (Intel Xeon)."]}